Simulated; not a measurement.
{"material": "monolayer GaSe on Cu(111)", "family": "contacts to monolayer semiconductors", "design": {"channel": "GaSe", "contact": "Cu", "face": null}, "system": "monolayer GaSe on Cu(111)", "channel": "GaSe", "contact": "Cu", "contact_structure": "fcc", "contact_face": "(111)", "method": "One unstrained sheet on a slab of the contact, relaxed in r²SCAN+rVV10 by our DFT code, with 0.1 eV of Gaussian smearing, from a structure that the learned potential PET-MAD had chosen and relaxed. The free sheet's HSE06 band edges, with spin–orbit shifts from r²SCAN in VASP, are placed by the electrostatic potential at the sheet's innermost atoms. The values are the cells' weighted mean.", "check_against_measurements": {"summary": "Against published spectra of 18 monolayers on clean conductors (such as those of Bruix et al.), hole barriers were 0.20 eV off (root mean square, and 0.64 at worst), and the change from one channel to another 0.13 eV off, while three monolayer transistors' electron barriers (Xing et al. and Liu et al.) were 0.16 to 0.63 eV under the calculated ones. The change from one contact to another is much less sure: in those spectra it was 0.23 eV off, no better than predicting no change (0.20), and in devices, mostly of thicker flakes that were calculated as one sheet, it was 0.34 eV off against 0.42, a gain that rests on one laboratory's series, with only 5 of 14 large calculated changes measured at half their size or more. One more measured contact gave no result, as its relaxation didn't settle. A later comparison, with one spectrum each of MoSSe, WSSe, PtTe₂, phosphorene, arsenene and PbI₂ (such as that of Sakano et al.), was worse: their hole barriers were 0.38 eV off (0.73 for phosphorene), and a change of channel 0.41 eV, against 0.73 for predicting none. Beyond those, only the dichalcogenides of Mo and W, PtSe₂, InSe and GaSe were compared. The other properties, the metallic compounds and most of the other contacts weren't.", "properties": {"electron barrier": {"bar": "missed, with an error of 0.23 eV in a change of contact in spectra, against 0.20 for predicting no change, though it met the bar in devices and, over all the spectra, for a change of channel", "least_change_taken_as_resolved": "0.45 eV"}, "hole barrier": {"bar": "missed, with an error of 0.23 eV in a change of contact in spectra, against 0.20 for predicting no change, though it met the bar in devices and, over all the spectra, for a change of channel", "least_change_taken_as_resolved": "0.45 eV"}}, "failed": {"a barrier's change between two contacts, against spectra": "an error in a change of 0.23 eV, against a bar of 0.40 and 0.20 for predicting no change, though it beat that against devices"}}, "limits": "This is an ideal, clean and static contact to an undoped sheet, unlike a metal that is evaporated straight onto one. The free sheet's edges are moved rigidly, which leaves out the contact's screening of the gap and the mixing of their states. Barriers read from transistors can be far lower. Only pure Fe, Co and Ni have spin, and no charge density wave is looked for, though a contact's free top layer can relax into one. The sheet can shift one thin slab's work function by up to about 0.3 eV.", "caution": "Some of these results are doubtful; see the notes after them.", "definitions": "The electron barrier is the sheet's conduction edge less the Fermi level, and the hole barrier the Fermi level less its valence edge. The spacing is between the two facing planes of atoms. The work of separation parts the two without letting either relax.", "free_sheet": {"structure": "GaSe type", "lattice_A": [3.75, 3.75], "ionisation_energy_eV": 6.312, "electron_affinity_eV": 3.324}, "values": {"electron_barrier_eV": 0.687, "hole_barrier_eV": 2.301, "work_function_of_slab_underside_eV": 4.962, "vacuum_level_change_on_adding_sheet_eV": -0.937, "rigid_work_of_separation_J_per_m2": 0.658, "spacing_between_outer_planes_A": 2.508}, "cells": [{"contact_thickness": "5 planes", "contact_strains": [-0.0071, -0.0071], "area_A2": 48.72, "weight": 0.5, "values": {"electron_barrier_eV": 0.685, "hole_barrier_eV": 2.303, "work_function_of_slab_underside_eV": 4.977, "vacuum_level_change_on_adding_sheet_eV": -0.956, "rigid_work_of_separation_J_per_m2": 0.671, "spacing_between_outer_planes_A": 2.498}, "largest_force_eV_per_A": 0.017, "structure_from_learned_potential": {"cell_A": [[7.5, 0.0, 0.0], [-3.75, 6.496, 0.0], [0.0, 0.0, 29.613]], "symbols": ["Ga", "Ga", "Se", "Se", "Ga", "Ga", "Se", "Se", "Ga", "Ga", "Se", "Se", "Ga", "Ga", "Se", "Se", "Cu", "Cu", "Cu", "Cu", "Cu", "Cu", "Cu", "Cu", "Cu", "Cu", "Cu", "Cu", "Cu", "Cu", "Cu", "Cu", "Cu", "Cu", "Cu", "Cu", "Cu", "Cu", "Cu", "Cu", "Cu", "Cu", "Cu", "Cu", "Cu", "Cu", "Cu", "Cu", "Cu", "Cu", "Cu", "Cu", "Cu", "Cu", "Cu", "Cu", "Cu", "Cu", "Cu", "Cu", "Cu"], "positions_A": [[0.23, 0.103, 21.424], [0.23, 0.096, 18.952], [0.231, 2.268, 22.6], [0.246, 2.258, 17.746], [-1.632, 3.358, 21.418], [-1.625, 3.358, 18.949], [-1.644, 5.517, 22.599], [-1.642, 5.524, 17.743], [3.988, 0.094, 21.434], [3.986, 0.076, 18.972], [3.988, 2.272, 22.582], [3.974, 2.26, 17.826], [2.101, 3.361, 21.438], [2.089, 3.361, 18.978], [2.112, 5.52, 22.613], [2.112, 5.512, 17.733], [5.009, 0.002, 15.228], [3.758, 2.174, 15.306], [2.499, -0.003, 15.256], [2.502, 4.346, 15.237], [1.243, 2.172, 15.261], [0.003, 0.007, 15.171], [0.004, 4.337, 15.176], [6.258, 2.172, 15.216], [5.006, 4.341, 15.219], [2.5, 5.774, 13.181], [5.0, 1.444, 13.181], [0.0, 5.774, 13.181], [3.75, 3.609, 13.181], [2.5, 1.444, 13.181], [-2.5, 5.774, 13.181], [1.25, 3.609, 13.181], [0.0, 1.444, 13.181], [-1.25, 3.609, 13.181], [3.75, 5.052, 11.123], [6.25, 0.722, 11.123], [1.25, 5.052, 11.123], [5.0, 2.887, 11.123], [3.75, 0.722, 11.123], [-1.25, 5.052, 11.123], [2.5, 2.887, 11.123], [1.25, 0.722, 11.123], [0.0, 2.887, 11.123], [-2.5, 4.33, 9.057], [-3.75, 6.496, 9.057], [2.5, 4.33, 9.057], [-1.25, 2.165, 9.057], [5.0, 0.0, 9.057], [0.0, 4.33, 9.057], [3.75, 2.165, 9.057], [2.5, 0.0, 9.057], [1.25, 2.165, 9.057], [-1.25, 3.609, 7.0], [-2.5, 5.774, 7.0], [3.75, 3.609, 7.0], [0.0, 1.444, 7.0], [2.5, 5.774, 7.0], [1.25, 3.609, 7.0], [5.0, 1.444, 7.0], [0.0, 5.774, 7.0], [2.5, 1.444, 7.0]]}, "structure_after_dft": {"cell_A": [[7.5, 0.0, 0.0], [-3.75, 6.496, 0.0], [0.0, 0.0, 29.613]], "symbols": ["Ga", "Ga", "Se", "Se", "Ga", "Ga", "Se", "Se", "Ga", "Ga", "Se", "Se", "Ga", "Ga", "Se", "Se", "Cu", "Cu", "Cu", "Cu", "Cu", "Cu", "Cu", "Cu", "Cu", "Cu", "Cu", "Cu", "Cu", "Cu", "Cu", "Cu", "Cu", "Cu", "Cu", "Cu", "Cu", "Cu", "Cu", "Cu", "Cu", "Cu", "Cu", "Cu", "Cu", "Cu", "Cu", "Cu", "Cu", "Cu", "Cu", "Cu", "Cu", "Cu", "Cu", "Cu", "Cu", "Cu", "Cu", "Cu", "Cu"], "positions_A": [[0.246, 0.114, 21.384], [0.244, 0.11, 18.938], [0.246, 2.277, 22.551], [0.253, 2.273, 17.716], [-1.621, 3.366, 21.386], [-1.615, 3.37, 18.941], [-1.63, 5.527, 22.55], [-1.629, 5.535, 17.714], [4.002, 0.108, 21.396], [4.001, 0.09, 18.957], [4.002, 2.281, 22.541], [3.987, 2.273, 17.788], [2.119, 3.368, 21.399], [2.103, 3.371, 18.96], [2.127, 5.53, 22.56], [2.123, 5.523, 17.704], [5.005, -0.001, 15.231], [3.754, 2.168, 15.301], [2.498, -0.004, 15.254], [2.501, 4.336, 15.236], [1.245, 2.165, 15.256], [-0.0, 0.0, 15.19], [0.0, 4.331, 15.193], [6.252, 2.164, 15.216], [5.001, 4.333, 15.218], [2.5, 5.774, 13.186], [5.0, 1.444, 13.186], [0.0, 5.774, 13.186], [3.75, 3.609, 13.186], [2.5, 1.444, 13.186], [-2.5, 5.774, 13.186], [1.25, 3.609, 13.186], [0.0, 1.444, 13.186], [-1.25, 3.609, 13.186], [3.75, 5.052, 11.137], [6.25, 0.722, 11.137], [1.25, 5.052, 11.137], [5.0, 2.887, 11.137], [3.75, 0.722, 11.137], [-1.25, 5.052, 11.137], [2.5, 2.887, 11.137], [1.25, 0.722, 11.137], [0.0, 2.887, 11.137], [-2.5, 4.33, 9.081], [-3.75, 6.496, 9.081], [2.5, 4.33, 9.081], [-1.25, 2.165, 9.081], [5.0, 0.0, 9.081], [0.0, 4.33, 9.081], [3.75, 2.165, 9.081], [2.5, 0.0, 9.081], [1.25, 2.165, 9.081], [-1.25, 3.609, 7.026], [-2.5, 5.774, 7.026], [3.75, 3.609, 7.026], [0.0, 1.444, 7.026], [2.5, 5.774, 7.026], [1.25, 3.609, 7.026], [5.0, 1.444, 7.026], [0.0, 5.774, 7.026], [2.5, 1.444, 7.026]]}}, {"contact_thickness": "6 planes", "contact_strains": [-0.0071, -0.0071], "area_A2": 48.72, "weight": 0.5, "values": {"electron_barrier_eV": 0.69, "hole_barrier_eV": 2.298, "work_function_of_slab_underside_eV": 4.948, "vacuum_level_change_on_adding_sheet_eV": -0.919, "rigid_work_of_separation_J_per_m2": 0.645, "spacing_between_outer_planes_A": 2.518}, "largest_force_eV_per_A": 0.027, "structure_from_learned_potential": {"cell_A": [[7.5, 0.0, 0.0], [-3.75, 6.496, 0.0], [0.0, 0.0, 31.697]], "symbols": ["Ga", "Ga", "Se", "Se", "Ga", "Ga", "Se", "Se", "Ga", "Ga", "Se", "Se", "Ga", "Ga", "Se", "Se", "Cu", "Cu", "Cu", "Cu", "Cu", "Cu", "Cu", "Cu", "Cu", "Cu", "Cu", "Cu", "Cu", "Cu", "Cu", "Cu", "Cu", "Cu", "Cu", "Cu", "Cu", "Cu", "Cu", "Cu", "Cu", "Cu", "Cu", "Cu", "Cu", "Cu", "Cu", "Cu", "Cu", "Cu", "Cu", "Cu", "Cu", "Cu", "Cu", "Cu", "Cu", "Cu", "Cu", "Cu", "Cu", "Cu", "Cu", "Cu", "Cu", "Cu", "Cu", "Cu", "Cu", "Cu"], "positions_A": [[0.226, 0.102, 23.502], [0.226, 0.093, 21.029], [0.228, 2.266, 24.68], [0.243, 2.256, 19.826], [-1.632, 3.359, 23.496], [-1.627, 3.356, 21.028], [-1.648, 5.517, 24.679], [-1.646, 5.522, 19.821], [3.986, 0.09, 23.514], [3.983, 0.071, 21.053], [3.986, 2.271, 24.654], [3.969, 2.258, 19.911], [2.095, 3.363, 23.519], [2.083, 3.361, 21.059], [2.111, 5.521, 24.697], [2.108, 5.509, 19.81], [5.007, 0.002, 17.306], [3.756, 2.173, 17.387], [2.498, -0.003, 17.333], [2.501, 4.345, 17.314], [1.242, 2.172, 17.337], [0.002, 0.006, 17.248], [0.002, 4.336, 17.254], [6.256, 2.171, 17.294], [5.004, 4.34, 17.297], [2.5, 5.774, 15.258], [5.0, 1.444, 15.258], [0.0, 5.774, 15.258], [3.75, 3.609, 15.258], [2.5, 1.444, 15.258], [-2.5, 5.774, 15.258], [1.25, 3.609, 15.258], [0.0, 1.444, 15.258], [-1.25, 3.609, 15.258], [3.75, 5.052, 13.197], [6.25, 0.722, 13.197], [1.25, 5.052, 13.197], [5.0, 2.887, 13.197], [3.75, 0.722, 13.197], [-1.25, 5.052, 13.197], [2.5, 2.887, 13.197], [1.25, 0.722, 13.197], [0.0, 2.887, 13.197], [-2.5, 4.33, 11.124], [-3.75, 6.496, 11.124], [2.5, 4.33, 11.124], [-1.25, 2.165, 11.124], [5.0, 0.0, 11.124], [0.0, 4.33, 11.124], [3.75, 2.165, 11.124], [2.5, 0.0, 11.124], [1.25, 2.165, 11.124], [-1.25, 3.609, 9.056], [-2.5, 5.774, 9.056], [3.75, 3.609, 9.056], [0.0, 1.444, 9.056], [2.5, 5.774, 9.056], [1.25, 3.609, 9.056], [5.0, 1.444, 9.056], [0.0, 5.774, 9.056], [2.5, 1.444, 9.056], [0.0, 2.887, 7.0], [-1.25, 5.052, 7.0], [5.0, 2.887, 7.0], [1.25, 0.722, 7.0], [3.75, 5.052, 7.0], [2.5, 2.887, 7.0], [6.25, 0.722, 7.0], [1.25, 5.052, 7.0], [3.75, 0.722, 7.0]]}, "structure_after_dft": {"cell_A": [[7.5, 0.0, 0.0], [-3.75, 6.496, 0.0], [0.0, 0.0, 31.697]], "symbols": ["Ga", "Ga", "Se", "Se", "Ga", "Ga", "Se", "Se", "Ga", "Ga", "Se", "Se", "Ga", "Ga", "Se", "Se", "Cu", "Cu", "Cu", "Cu", "Cu", "Cu", "Cu", "Cu", "Cu", "Cu", "Cu", "Cu", "Cu", "Cu", "Cu", "Cu", "Cu", "Cu", "Cu", "Cu", "Cu", "Cu", "Cu", "Cu", "Cu", "Cu", "Cu", "Cu", "Cu", "Cu", "Cu", "Cu", "Cu", "Cu", "Cu", "Cu", "Cu", "Cu", "Cu", "Cu", "Cu", "Cu", "Cu", "Cu", "Cu", "Cu", "Cu", "Cu", "Cu", "Cu", "Cu", "Cu", "Cu", "Cu"], "positions_A": [[0.239, 0.108, 23.464], [0.242, 0.11, 21.025], [0.238, 2.272, 24.631], [0.25, 2.272, 19.809], [-1.63, 3.359, 23.465], [-1.619, 3.368, 21.025], [-1.638, 5.521, 24.631], [-1.632, 5.534, 19.806], [3.994, 0.104, 23.477], [3.996, 0.091, 21.043], [3.994, 2.276, 24.625], [3.984, 2.272, 19.876], [2.112, 3.362, 23.48], [2.103, 3.371, 21.046], [2.119, 5.524, 24.641], [2.12, 5.523, 19.798], [5.003, -0.002, 17.302], [3.755, 2.166, 17.375], [2.498, -0.004, 17.326], [2.501, 4.333, 17.306], [1.246, 2.164, 17.329], [-0.001, -0.0, 17.262], [0.0, 4.33, 17.266], [6.25, 2.164, 17.287], [4.998, 4.33, 17.288], [2.5, 5.774, 15.257], [5.0, 1.444, 15.257], [0.0, 5.774, 15.257], [3.75, 3.609, 15.257], [2.5, 1.444, 15.257], [-2.5, 5.774, 15.257], [1.25, 3.609, 15.257], [0.0, 1.444, 15.257], [-1.25, 3.609, 15.257], [3.75, 5.052, 13.202], [6.25, 0.722, 13.202], [1.25, 5.052, 13.202], [5.0, 2.887, 13.202], [3.75, 0.722, 13.202], [-1.25, 5.052, 13.202], [2.5, 2.887, 13.202], [1.25, 0.722, 13.202], [0.0, 2.887, 13.202], [-2.5, 4.33, 11.142], [-3.75, 6.496, 11.142], [2.5, 4.33, 11.142], [-1.25, 2.165, 11.142], [5.0, 0.0, 11.142], [0.0, 4.33, 11.142], [3.75, 2.165, 11.142], [2.5, 0.0, 11.142], [1.25, 2.165, 11.142], [-1.25, 3.609, 9.082], [-2.5, 5.774, 9.082], [3.75, 3.609, 9.082], [0.0, 1.444, 9.082], [2.5, 5.774, 9.082], [1.25, 3.609, 9.082], [5.0, 1.444, 9.082], [0.0, 5.774, 9.082], [2.5, 1.444, 9.082], [0.0, 2.887, 7.024], [-1.25, 5.052, 7.024], [5.0, 2.887, 7.024], [1.25, 0.722, 7.024], [3.75, 5.052, 7.024], [2.5, 2.887, 7.024], [6.25, 0.722, 7.024], [1.25, 5.052, 7.024], [3.75, 0.722, 7.024]]}}], "notes_on_the_results": {"notes": ["some of the sheet's atoms lie about a bond's length from the contact's, so mixed states may lie in its gap"]}, "run_times": ["starting structure from the learned potential PET-MAD, 2 runs (61 to 70 atoms): 80 to 90 s each on 16 vCPUs (AMD EPYC).", "r²SCAN+rVV10 relaxation in our DFT code, 2 runs (61 to 70 atoms): 297 to 465 s each on 16 vCPUs (AMD EPYC, Intel Xeon).", "r²SCAN+rVV10 single point in our DFT code (61 atoms): 408 s on 16 vCPUs (Intel Xeon).", "r²SCAN+rVV10 single points on the whole and its two parts in our DFT code, 2 runs (61 to 70 atoms): 111 to 156 s each on 16 vCPUs (AMD EPYC).", "r²SCAN+rVV10 single point in our DFT code (70 atoms): 137 s on 60 vCPUs (AMD EPYC)."]}